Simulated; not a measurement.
{"formula": "Mn2Co4GaSi", "space_group": "R-3m", "property": "electric field gradients and quadrupole couplings", "method": {"name": "r²SCAN", "program": "dft", "known_error": "In our tests on 74 crystals, none a known magnet or with a U, 83 quadrupole couplings lay typically 10% from the measured ones, but small ones can be far off, and in four salts with nearly degenerate d orbitals Fe's Mössbauer splittings were mostly 1.6 to 3 times too large."}, "notes": ["The gradients are for atoms at rest. Vzz is the tensor's principal value of largest size. A coupling is the size of eQVzz/h, for the isotope's tabulated quadrupole moment Q (Stone, IAEA, INDC(NDS)-0833, 2021). A site's number counts its element's sites in the structure's order.", "At Mn, Co1, Co2 and Si, a coarser mesh of k-points may change the gradient by up to a quarter, or by 0.04 × 10²¹ V/m² where it is small.", "The gradients are those of the magnetic state, whose order, uneven filling of the orbitals or slight distortion can give a site a gradient or an asymmetry that the structure's symmetry forbids. Where it makes a site's atoms differ, the largest is given. An NQR line leaves out the hyperfine field of that order, which would split it.", "The remaining notes are on the crystal's structure and ground state.", "r²SCAN can give a metal moments that are too large, or that the real one lacks, and can choose the wrong order."], "structure": {"cell": {"a": 3.977, "c": 19.493}, "sites": [["Mn", "6c", 0, 0, 0.2506], ["Co", "6c", 0, 0, 0.1276], ["Co", "6c", 0, 0, 0.3781], ["Ga", "3a", 0, 0, 0], ["Si", "3b", 0, 0, 0.5]], "relaxed_in": "r²SCAN", "starting_structure": "a guess, made by putting other elements into another crystal's structure, and relaxing or resizing it with learned potentials"}, "values": {"sites": {"Mn": {"Vzz_1e21_V_per_m2": 0.08, "asymmetry": 0.0, "isotope": "55Mn", "quadrupole_coupling_size_MHz": 0.608, "highest_NQR_line_MHz": 0.183}, "Co1": {"Vzz_1e21_V_per_m2": -0.57, "asymmetry": 0.0, "isotope": "59Co", "quadrupole_coupling_size_MHz": 5.81, "highest_NQR_line_MHz": 1.24}, "Co2": {"Vzz_1e21_V_per_m2": 0.52, "asymmetry": 0.0, "isotope": "59Co", "quadrupole_coupling_size_MHz": 5.29, "highest_NQR_line_MHz": 1.13}, "Ga": {"Vzz_1e21_V_per_m2": 0.27, "asymmetry": 0.0, "Vzz_axis": "along c (towards a neighbouring Co)", "isotope": "69Ga", "quadrupole_coupling_size_MHz": 1.13, "highest_NQR_line_MHz": 0.567}, "Si": {"Vzz_1e21_V_per_m2": -0.41, "asymmetry": 0.0}}}, "ground_state": {"method": "r²SCAN", "program": "dft", "energy_above_hull_meV_per_atom": 0, "magnetic_order": "ferromagnetic"}, "notes_on_the_results": {"notes": ["By Löwdin's projections, Ga's p orbital along the axis of Vzz holds 0.97 electrons, and the two across it 0.96 each on average. These counts move charge from anions to cations, so they compare only between sites with like neighbours, and to about 0.03 electron. In our tests an imbalance of under 0.2 electron followed the gradient poorly."]}, "run_times": {"this_property": ["r²SCAN single point with electric field gradients, 2 runs (8 atoms, spin-polarised): 33 s (2,048 k-points) and 64 s (5,324 k-points) on 16 vCPUs (AMD EPYC).", "r²SCAN single point (8 atoms, 1,323 k-points, spin-polarised): 24 s on 16 vCPUs (AMD EPYC).", "Together these used 32 vCPU-minutes."]}}